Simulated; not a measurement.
{"material": "amorphous Si₇₂La₂₈ oxide", "nominal_atomic_percent": {"La": 9.79, "O": 65.03, "Si": 25.17}, "how_its_cells_were_made": "The learned potential PET-MAD-S 1.6 cooled 6 melts of about 102 atoms (starting temperature 3700 to 4100 K) at 81 to 91 K/ps, with its pressure corrected to DFT's, to 45% of their starting temperature, and then to 300 K in a few ps. VASP, in r²SCAN+rVV10 without spin, then relaxed each glass's atoms and volume at 0 K. Springs kept the hot anions from pairing. So fast a quench leaves more disorder than a real glass has, and the composition may really crystallise or unmix.", "cell": "Number 6 of 6. One cell's values scatter about the glass's.", "atoms_in_the_cell": {"La": 10, "O": 67, "Si": 26}, "structure": {"method": "A learned potential's quench, last relaxed in r²SCAN+rVV10 by our DFT code.", "cubic_cell_side_angstrom": 11.506, "positions_angstrom": {"La": [[6.39, 1.87, 4.22], [11.34, 6.0, 3.17], [3.83, 10.49, 3.47], [3.67, 3.48, 2.38], [2.27, 10.53, 7.55], [11.06, 8.24, 5.95], [6.21, 4.74, 11.28], [1.01, 3.1, 7.56], [5.12, 8.22, 6.57], [6.38, 0.21, 7.7]], "O": [[4.48, 10.06, 7.52], [3.1, 1.09, 10.29], [11.5, 9.64, 0.92], [5.91, 5.47, 6.5], [3.75, 10.2, 11.23], [4.67, 5.57, 1.6], [10.12, 9.37, 10.21], [2.89, 11.43, 5.46], [10.7, 5.11, 10.19], [5.58, 0.12, 9.9], [9.73, 1.31, 4.05], [9.48, 2.75, 10.48], [3.94, 6.13, 4.96], [2.08, 9.74, 2.43], [2.12, 3.39, 9.48], [6.26, 10.96, 4.08], [0.65, 0.71, 8.24], [7.71, 9.46, 9.16], [1.38, 8.28, 7.42], [2.48, 2.54, 5.89], [2.66, 8.51, 9.58], [9.73, 8.36, 7.76], [0.33, 7.46, 10.94], [9.64, 11.02, 8.22], [7.12, 9.83, 6.34], [3.66, 6.91, 7.76], [6.56, 4.74, 9.05], [8.46, 4.85, 0.23], [5.09, 3.84, 4.42], [1.34, 4.23, 2.52], [4.98, 1.45, 6.12], [5.07, 8.01, 2.59], [9.67, 7.76, 0.75], [5.3, 8.48, 9.89], [8.42, 5.32, 7.11], [11.48, 10.51, 6.41], [4.72, 0.86, 0.8], [6.84, 7.18, 8.2], [1.79, 2.64, 0.52], [7.88, 1.27, 5.87], [1.36, 5.23, 0.12], [7.85, 1.63, 8.73], [2.7, 6.93, 2.78], [6.93, 2.3, 11.14], [3.92, 1.49, 3.75], [3.27, 8.59, 4.9], [6.36, 6.08, 4.01], [7.43, 7.38, 10.82], [8.59, 0.3, 10.99], [4.15, 3.37, 11.35], [5.98, 2.88, 1.95], [9.16, 3.52, 5.3], [1.29, 6.64, 4.91], [1.43, 6.14, 9.05], [11.4, 8.26, 3.2], [7.45, 7.16, 1.89], [10.44, 1.53, 6.61], [8.95, 10.31, 4.39], [7.09, 0.54, 1.61], [9.9, 6.07, 4.98], [10.98, 4.62, 6.9], [11.42, 10.82, 3.4], [3.7, 7.66, 0.33], [10.8, 3.87, 0.97], [7.09, 8.5, 4.18], [7.73, 9.59, 0.76], [9.43, 11.22, 1.93]], "Si": [[3.99, 7.01, 1.78], [4.33, 0.17, 10.84], [9.34, 9.51, 8.77], [0.51, 9.59, 2.48], [6.14, 1.66, 0.91], [6.97, 5.56, 7.76], [10.9, 0.15, 7.39], [9.77, 4.17, 11.19], [6.5, 7.43, 3.16], [3.87, 8.72, 10.63], [8.09, 8.0, 0.68], [2.3, 7.38, 8.4], [10.82, 8.6, 11.42], [3.51, 1.44, 5.39], [6.83, 8.15, 9.51], [7.37, 10.01, 4.78], [2.84, 2.67, 10.69], [5.32, 5.29, 5.0], [2.75, 7.13, 4.44], [0.57, 5.96, 10.4], [9.3, 1.91, 5.53], [8.23, 11.14, 0.89], [9.63, 4.91, 6.11], [0.91, 3.92, 1.0], [8.23, 1.73, 10.23], [9.89, 11.3, 3.47]]}}, "density": {"method": "The volume that VASP's r²SCAN+rVV10 gave after the learned potential's quench.", "known_error": "It was 4% from the measured density (root mean square) in 45 oxide glasses and dense films.", "g_per_cm3": 3.48}, "thermal_conductivity": {"method": "Calculated by the harmonic theory of Allen and Feldman, in r²SCAN+rVV10 without spin, by our plane-wave PAW DFT code. That relaxed the cell's atoms again at its volume, to 0.003 eV/Å, and found its force constants by perturbation theory, at 500 eV and Γ. They were interpolated to 4×4×4 wavevectors, with the long-ranged forces of the Born charges. A mode's diffusivity sums its couplings to the others by the heat flux, and we gave that sum's delta function a Gaussian's standard deviation of 1.3 meV, which is four spacings of the lower half of the modes. The modes have Bose–Einstein statistics, and the structure is frozen at every temperature. Anharmonicity, the long free paths of sound waves, any electrons' heat and a film's interfaces are left out.", "known_error": "It usually reads low, and it failed its check on films. For about 55 bulk oxide glasses at room temperature, it gave a median 0.8 of the measured value, and 0.65 to 1.1 for eight in ten. About a quarter of those were measured as diffusivities, which we multiplied by our own heat capacities. For 19 oxide and nitride films the median was 0.8 too, but that range was 0.5 to 1.6, and it predicted the changes between one laboratory's films no better than assuming none. In–Zn and In–Ga–Zn oxides read 0.45 to 0.75, and no oxide of Hf or Zr could be checked. Other temperatures are nearly unchecked, and the cold values can be much lower still, as Si₃N₄'s was at 100 K.", "at_300_k_w_per_m_k": 0.655, "along_x_y_and_z_at_300_k_w_per_m_k": [0.662, 0.649, 0.655], "by_temperature_w_per_m_k": {"100 K": 0.36, "150 K": 0.472, "200 K": 0.552, "250 K": 0.611, "300 K": 0.655, "400 K": 0.717, "500 K": 0.757, "600 K": 0.783}}, "dielectric_response": {"method": "Perturbation theory in r²SCAN+rVV10 by our DFT code, on a shifted 2×2×2 mesh, with the ions' part from the harmonic modes at Γ. One soft mode can dominate that part in a cell.", "known_error": "These weren't themselves checked against measurements. In 356 oxide cells both constants were a median 2% above those of a method in VASP, whose static constant erred by about 25% against measured oxides. That one was 1.6 to 1.8 times too high for five of nine films with much La or Zr, and only 0.4 to 0.6 of the four highest measured constants, those of Nb₂O₅, SrTa₂O₆, LaLuO₃ and a bismuth borate.", "electronic_dielectric_constant": 2.68, "static_dielectric_constant": 7.74, "mean_born_charges_e": {"La": 3.83, "O": -1.84, "Si": 3.27}}, "run_times": ["r²SCAN+rVV10 relaxation, perturbation theory with a field and Allen–Feldman sums in our DFT code (103 atoms): 512 s on 16 vCPUs (AMD EPYC)."]}